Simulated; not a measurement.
{"property": "core-level binding energies and their shifts (XPS)", "surface": "hydroxylated bixbyite In₂O₃(111), with 3.4 bridging OH per nm²", "species": "What this step leaves on the surface.", "step": "Surface group's replacement, on hydroxylated bixbyite In₂O₃(111), with 3.4 bridging OH per nm²: MeOH replaces a surface OH with OMe, releasing H₂O", "equation": "OH* + MeOH → OMe* + H₂O", "notation": "A star marks what is bound to the surface.", "molecules": ["MeOH, methanol", "H₂O, water"], "structure_from": "r²SCAN+rVV10 in our DFT code relaxed it, after a search with a learned potential. In that functional the step's energy is -0.05 eV, where a negative one is downhill. That doesn't show that the step occurs, and the product may have lower forms.", "series": ["Core levels after a step on several surfaces: MeOH replaces a surface OH with OMe, releasing H₂O, changing the surface", "Core levels after a step on hydroxylated bixbyite In₂O₃(111), with 3.4 bridging OH per nm²: HY replaces a surface OH with Y, releasing H₂O, changing the molecule HY"], "slab": "The slab was cut from the bulk crystal, with 3 trilayers, of which the lowest is held. Water was split on it, at places that were sought with the learned potential PET-MAD and ranked in r²SCAN+rVV10. Its back has the same ending, which is held too. Here its cell has 78 O, 48 In, 14 H and C in all, on 1.78 nm², which makes 0.56 of the added species per nm².", "definition": "A binding energy is the energy that takes one electron out of that atom's core shell, with the other electrons relaxed and the nuclei held, as in the main line of an X-ray photoelectron spectrum (XPS). It counts from the clean face's vacuum level, with the substrate's own lines held where they are on the clean face, as spectra are aligned in practice. A measured spectrum counts from the sample's Fermi level, and so lies several eV lower, so it's the distances between the lines here, the substrate's included, that compare with one. A shift is this line less the other, so that a positive one is a higher binding energy. Its initial-state part is the change in the depth of the shell's Kohn–Sham level without a hole, and its final-state part is the rest, which is negative where the hole is better screened. Satellites, multiplets and vibrations are left out.", "method": "Plane-wave PAW DFT in VASP 6.6.1, in r²SCAN, HSE06 and PBEsol, all on that one structure, with a cutoff of 450 eV, real-space projectors, Gaussian smearing of 0.05 eV, the Γ point, and the Coulomb kernel cut off across the vacuum. The PAW files are O, In_d, H and C. Each energy is the difference of two self-consistent total energies, with and without the hole (ΔSCF). The hole is spherical and has no spin, and the rest of the core is frozen. The runs have no spin. The electron leaves the slab. Our own classical correction turns the thin slab, with a hole in every cell, into a thick solid with one hole. It treats the hole as a charge in a layered dielectric (after Komsa and Pasquarello, Phys. Rev. Lett. 110, 095505, 2013), whose permittivity is the slab's own answer to a field in r²SCAN. With a hole the bands' fillings are held, with few or no empty bands, so VASP's warnings of too few bands and of their order are expected. The energy is minimised until a step gains under 3 meV, or for at most 16 steps (twice, if those still gain over 30), in PBEsol from the ground state's orbitals, and then in each other functional from the last one's. That aims at the state which grows out of the ground state, though where the hole pulls an empty level down, electrons can drift into it. Charges are Bader's, from critic2, and count the hole's own. They're only a rough guide to a shift, since a hole makes its atom's basin swell, and the border between two atoms of one element moves easily. So a species' gain of Bader electrons overstates what the hole draws from the slab, most of all where its atom is bonded to the surface. A bond here is a distance within about 0.4 Å of the sum of two covalent radii.", "scale": "The calculation gives only differences, so each functional is made to match one measured line of each element, which no shift depends on: O 1s at 539.9 eV in H2O gas (as given by Ozaki et al., 2016); C 1s at 290.84 eV in CH4 gas (as given by Wang and Chong, 2025); In 3d5/2 at 443.9 eV from the Fermi level in indium (as given by the X-Ray Data Booklet), with HSE06 made to match r²SCAN on InMe3 gas instead. ", "known_errors": "Our lab check was on OH, water and small molecules on oxides, half of them on TiO₂. r²SCAN missed 14 measured shifts between two lines of one element in one sample by 0.30 eV on average, or 11% of their mean size (HSE06 by 0.31 eV and PBEsol by 0.29 eV), and by 1.1 at most, and had the right sign in 14 of the 14 of 0.2 eV or more. It missed 4 distances between lines of unlike elements by 0.34 eV on average, or 0.16% (HSE06 by 0.26 eV and PBEsol by 0.53 eV), and by 0.5 at most. That met our own marks. The scale of In is set in a metallic crystal, and carries over to other materials less well. On such scales r²SCAN's binding energies of gases were off from measurements by -0.1 to +0.1 eV for Sn, -1.2 to -0.3 eV for Ti, -1.1 to -0.3 eV for Cr, +0.3 to +0.4 eV for Fe and +0.2 to +0.9 eV for Co (at most 0.3%), and no other element was tested. A distance between such a line and another element's has that error too, and shifts between like compounds should be surer. On the molecules by which we chose the PAW files, r²SCAN's shifts differed on average from those of all-electron PySCF, whose whole core relaxes, by 0.03 eV for O (2%; 8 molecules; 0.05 eV in the final-state part alone), 0.05 eV for C (1%; 10 molecules; 0.03 eV in the final-state part alone) and 0.04 eV for In (2%; 3 molecules; 0.08 eV in the final-state part alone). In tests on a few insulators and semiconductors, a line moved by 0.03 eV on average and 0.16 at most with the holes twice as far apart, at the same coverage (21 holes, in PBEsol); by 0.03 eV on average and 0.10 at most with a thicker slab (9 holes, in PBEsol); by 0.01 eV on average and 0.08 at most with a finer k-mesh (15 holes, in PBEsol); by 0.03 eV on average and 0.13 at most with a cutoff of 600 eV and exact projectors (9 holes, in r²SCAN). Between our thin slabs of one compound, the distance of the substrate's own lines from each other varies by up to about 0.4 eV (0.7 in SrTiO₃). No shift of a surface species from a free molecule was checked against measurements, and such a one also has the error of the face's vacuum level. The lines are for this coverage, and include the field of the species in the other cells. In three PBEsol tests outside metals, a quarter of the coverage moved a line by 0.14 to 0.37 eV, or 14 to 27% of the species' change to the vacuum level. A line also depends on its structure: bonds 0.02 Å shorter moved one molecule's Hf 4f by 0.22 eV.", "substrate": {"about": "Its own lines are of a hole on one atom near the clean slab's middle, which is only 4 Å under its outermost atoms, moved by their initial-state shifts to the mean of that element's atoms there.", "binding_energy_eV": {"In 3d5/2": {"r²SCAN": 448.24, "HSE06": 448.26, "PBEsol": 448.19}, "O 1s": {"r²SCAN": 533.87, "HSE06": 533.83, "PBEsol": 534.06}}, "standard_deviation_of_those_atoms'_levels_in_r²SCAN_eV": {"In": 0.26, "O": 0.22}, "electronic_permittivity_in_the_slab's_middle_in_r²SCAN": 4.3, "change_of_the_vacuum_level_from_the_clean_face's_in_r²SCAN_eV": 0.09}, "lines": [{"line": "O 1s", "atom": "O1", "which_is": "O in CH3O, bonded to C, and to 2 In of the surface", "atoms_like_it_with_itself": 1, "bond_lengths_ang": {"C": [1.41], "surface In": [2.23, 2.27]}, "height_over_the_clean_face's_outermost_heavy_atom_ang": 0.0, "binding_energy_eV": {"r²SCAN": 535.08, "HSE06": 535.04, "PBEsol": 535.17}, "shifts": [{"from": "the substrate's own line", "eV": {"r²SCAN": 1.21, "HSE06": 1.21, "PBEsol": 1.11}, "initial-state_part_in_r²SCAN_eV": 0.25, "final-state_part_in_r²SCAN_eV": 0.96}, {"from": "free MeOH's O bonded to H and C", "eV": {"r²SCAN": -4.03, "HSE06": -4.06, "PBEsol": -4.01}, "initial-state_part_in_r²SCAN_eV": -1.04, "final-state_part_in_r²SCAN_eV": -2.99}], "in_r²SCAN": {"bader_charge_without_and_with_the_hole_e": [-1.23, -0.73], "species'_gain_of_bader_electrons_with_the_hole": 0.29, "correction_for_the_hole's_images_already_included_eV": 1.85}}, {"line": "C 1s", "atom": "C2", "which_is": "C in CH3O, bonded to 3 H and O", "atoms_like_it_with_itself": 1, "bond_lengths_ang": {"H": [1.1, 1.1, 1.1], "O": [1.41]}, "height_over_the_clean_face's_outermost_heavy_atom_ang": 1.0, "binding_energy_eV": {"r²SCAN": 290.44, "HSE06": 290.47, "PBEsol": 290.33}, "shifts": [{"from": "free MeOH's C bonded to 3 H and O", "eV": {"r²SCAN": -2.06, "HSE06": -2.05, "PBEsol": -2.15}, "initial-state_part_in_r²SCAN_eV": -0.32, "final-state_part_in_r²SCAN_eV": -1.74}], "in_r²SCAN": {"bader_charge_without_and_with_the_hole_e": [0.55, -0.57], "species'_gain_of_bader_electrons_with_the_hole": 0.19, "correction_for_the_hole's_images_already_included_eV": 1.96}}, {"line": "In 3d5/2", "atom": "In3", "which_is": "surface In bonded to 5 O, and to O of the species", "atoms_like_it_with_itself": 2, "bond_lengths_ang": {"O": [2.16, 2.17, 2.2, 2.24, 2.29], "species O": [2.27]}, "height_over_the_clean_face's_outermost_heavy_atom_ang": -1.4, "binding_energy_eV": {"r²SCAN": 448.43, "HSE06": 448.45, "PBEsol": 448.35}, "shifts": [{"from": "the substrate's own line", "eV": {"r²SCAN": 0.19, "HSE06": 0.2, "PBEsol": 0.16}, "initial-state_part_in_r²SCAN_eV": 0.09, "final-state_part_in_r²SCAN_eV": 0.1}], "in_r²SCAN": {"bader_charge_without_and_with_the_hole_e": [1.95, 2.36], "range_of_the_like_atoms'_initial-state_shifts_from_this_one_eV": [0.0, 0.11], "correction_for_the_hole's_images_already_included_eV": 1.69}}], "agreement_of_the_functionals": {"shifts_whose_sign_they_agree_on": 4, "shifts_whose_sign_they_disagree_on": 0, "their_mean_span": "0.07 eV, or 4% of the shifts' mean size"}, "clean_face's_top_atoms'_binding_energies_in_r²SCAN_eV": ["O bonded to H and 2 In, 0.0 Å deep: 535.39", "In bonded to 6 O, 1.2 Å deep: 448.66", "O bonded to H and 3 In, 0.3 Å deep: 536.43", "O bonded to 3 In, 0.8 Å deep: 533.67", "In bonded to 5 O, 1.3 Å deep: 448.44", "O bonded to 4 In, 2.2 Å deep: 533.57", "O bonded to 4 In, 1.9 Å deep: 534.00", "In bonded to 5 O, 1.7 Å deep: 448.78"], "structure": {"about": "In Å, with z along the outward normal. The atoms with lines are numbered, and the rest of the species and the slab's nearest atoms follow.", "cell_ang": [[14.324, 0.0, 0.0], [-7.162, 12.405, 0.0], [0.0, 0.0, 22.0]], "atoms": ["O1 0.00 0.00 0.00", "C2 0.00 -0.96 1.03", "In3 -1.75 0.42 -1.38", "H 0.78 -1.73 0.87", "H 0.19 -0.51 2.01", "H -0.97 -1.48 1.09", "O -3.70 -0.39 -0.93", "O 0.05 1.27 -2.23", "O -2.03 2.54 -0.83", "In 1.76 0.59 -1.25", "O -2.20 0.45 -3.57", "O -1.54 -1.80 -1.87", "In 0.19 -2.93 -1.77", "O 1.87 -3.86 -0.93", "H 3.60 -0.65 0.66", "O 1.69 -1.34 -2.21", "O 3.54 -0.54 -0.30", "O 1.82 2.68 -0.68", "In -3.68 -2.31 -1.75", "In -0.12 3.36 -1.25", "In -0.32 1.61 -4.24", "In -1.65 -1.51 -4.25"]}, "run_times": ["the ground state of a slab in VASP, in PBEsol and then r²SCAN and then HSE06, with its answer to a field (141 atoms): 5,003 s on 16 vCPUs (AMD EPYC).", "a core hole of a slab in VASP, in PBEsol and then r²SCAN and then HSE06, 3 runs (141 atoms): 2,568 to 2,636 s each on 16 vCPUs (AMD EPYC, Intel Xeon)."]}